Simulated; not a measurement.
{"formula": "Ag5Au5Zn2", "space_group": "C2/m", "property": "Bader charges", "method": {"name": "r²SCAN, with Bader's analysis of the density", "program": "our DFT code", "known_error": "In our tests on over 100 crystals, our DFT code's and VASP's mean charges of an element differed by 0.01 e in the median, and by about 0.3 e at most, in perchlorates, where our DFT code's match a calculation with all the electrons."}, "notes": ["Sites are numbered by element in the order of the structure's list, and are given only where an element's atoms differ by 0.05 e or more.", "A Bader charge is not an oxidation state: in a salt it's usually smaller, and in an alloy it also counts how the atoms share the space.", "Our own script averages the atoms' charges, and gives any maximum of the density on a bond between two like atoms of a non-metal or metalloid to those atoms.", "Electrons between the atoms, as in an electride, count as an atom's unless the density has a maximum there.", "The values leave out spin–orbit coupling."], "structure": {"cell": {"a": 12.369, "b": 4.191, "c": 8.774, "beta": 117.24}, "sites": [["Ag", "2a", 0, 0, 0], ["Ag", "4i", 0.0871, 0, 0.7566], ["Ag", "4i", 0.1687, 0, 0.4978], ["Au", "2d", 0, 0.5, 0.5], ["Au", "4i", 0.2506, 0, 0.2268], ["Au", "4i", 0.4196, 0, 0.7571], ["Zn", "4i", 0.3377, 0, 0.9959]], "relaxed_in": "r²SCAN", "starting_structure": "a calculated one from the Alexandria database"}, "values": {"mean_charges_e": {"Ag": 0.14, "Au": -0.36, "Zn": 0.55}, "charges_of_unlike_sites_e": {"Ag1": 0.11, "Ag2": 0.12, "Ag3": 0.19, "Au1": -0.24, "Au2": -0.43, "Au3": -0.36}, "mean_basin_volumes_Å3": {"Ag": 16.1, "Au": 19.5, "Zn": 12.1}}, "ground_state": {"method": "r²SCAN", "program": "our DFT code", "energy_above_hull_meV_per_atom": 22, "magnetic_order": "none"}, "run_times": {"this_property": ["Our DFT code, r²SCAN single point with Bader charges (12 atoms, 480 k-points): 26 s on 16 vCPUs (AMD EPYC)."]}}